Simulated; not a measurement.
{"formula": "Zr3BiN", "space_group": "Cmcm", "property": "relaxed structure and formation energy", "method": {"name": "r²SCAN", "program": "our DFT code", "known_error": "On compounds other than oxides and halides in our tests, it missed measured formation enthalpies by 0.06 eV per atom and volumes by 1.6% on average. Its competing phases and elements may have used any of our builds. Put on one zero, their energies agreed within 0.13 meV per atom in nine of ten, but about one magnetic run in fifty ended in another state."}, "notes": ["A learned potential took the relaxation's first steps, and DFT finished it. No distortion of lower symmetry was looked for, except any that an order of spins or orbitals brings, so the crystal may be unstable against one.", "The values with spin–orbit coupling rest on a further run, with no atom moved. All the others leave it out. In our tests on six compounds, our DFT code and VASP differed by 0.01 eV per atom on average in the coupling's effect on the formation energy.", "The hull is built from a list of measured and predicted phases of these elements, in the same method. Most of those were relaxed by a learned potential and then loosely by DFT, which in a few left the potential's cell as it was.", "In our tests the cohesive energies of 22 transition metals missed by 0.4 eV per atom on average, and a compound carries its elements' errors in proportion.", "Without spin–orbit coupling, which lowers free atoms of Tl, Pb, Bi and Po, the cohesive energy is too high.", "The states at the Fermi level are averaged over about 0.1 eV.", "A label such as Zr1 counts that element's sites, in the structure's order.", "The formation energy is relative to ω-Zr (lower in r²SCAN than its usual form), rhombohedral Bi and N₂ molecules.", "Our list of phases has no other structure of this formula, so none was compared."], "values": {"formation_energy_eV_per_atom": -1.015, "energy_above_hull_meV_per_atom": 18, "cohesive_energy_eV_per_atom": 5.84, "band_gap_eV": 0.0, "states_at_fermi_level_per_eV_per_atom": 0.54, "unenhanced_sommerfeld_coefficient_mJ_per_K2_per_mol_of_atoms": 1.27, "density_g_per_cm3": 8.69, "volume_Å3_per_atom": 18.97, "magnetic_order": "none", "formation_energy_with_spin_orbit_eV_per_atom": -0.999, "band_gap_with_spin_orbit_eV": 0.0, "states_at_fermi_level_with_spin_orbit_per_eV_per_atom": 0.55, "dimensions_of_bonding": 3, "is_polar": false, "nearest_neighbours_Å": {"Zr–N": 2.27, "Zr–Bi": 3.0}, "neighbours": {"Zr1": "2 N at 2.27 Å (152° apart), 2 Bi at 3.00 Å and 10 Zr (4 at 3.20, 4 at 3.29 and 2 at 3.58 Å)", "Zr2": "2 N at 2.33 Å (101° apart), 10 Zr at 2.97 to 3.73 Å and 3 Bi at 3.02 Å", "Bi": "8 Zr (2 at 3.00 and 6 at 3.02 Å) and 2 Bi at 3.58 Å", "N": "6 Zr (2 at 2.27 and 4 at 2.33 Å) [NZr₆ octahedron, angles 79 to 101°]"}, "lowest_mixture_of_other_formulas": [{"formula": "Zr10Bi7", "space_group": "P-31m", "share_of_atoms": 0.486, "formation_energy_eV_per_atom": -0.463, "structure_is_by_analogy": true}, {"formula": "Zr2N", "space_group": "P4_2/mnm", "share_of_atoms": 0.343, "formation_energy_eV_per_atom": -1.38, "structure_is_from": "the Materials Project"}, {"formula": "ZrN", "space_group": "P6_3/mmc", "share_of_atoms": 0.171, "formation_energy_eV_per_atom": -1.953, "structure_is_from": "our own calculations"}], "energy_above_that_mixture_meV_per_atom": 18}, "structure": {"cell": {"a": 3.584, "b": 12.025, "c": 8.803}, "sites": [["Zr", "4c", 0, 0.045, 0.25], ["Zr", "8f", 0, 0.3816, 0.047], ["Bi", "4c", 0, 0.7447, 0.25], ["N", "4a", 0, 0, 0]], "relaxed_in": "r²SCAN", "before_relaxation": {"source": "a calculated one from the Alexandria database", "space_group": "Cmcm", "cell": {"a": 3.56, "b": 12.256, "c": 8.861}, "sites": [["Zr", "4c", 0, 0.0426, 0.25], ["Zr", "8f", 0, 0.3828, 0.0474], ["Bi", "4c", 0, 0.7433, 0.25], ["N", "4a", 0, 0, 0]]}}, "notes_on_the_results": {"notes": ["The ZrN in the mixture lies 16 meV per atom below a measured form, which is in space group Fm-3m (COD 1538058).", "No lower state came from starting with parallel spins."]}, "run_times": {"relaxation_and_ground_state": ["The learned potential PET-MAD, first guess at the structure, which DFT may not use (10 atoms): 12 s on 4 vCPUs (Intel Xeon).", "Our DFT code, r²SCAN single point, 5 runs (10 atoms): from 8 s (160 k-points, light settings) to 21 s (81 k-points, spin-polarised) on 4 vCPUs (AMD EPYC), summing to 69 s.", "Our DFT code, r²SCAN relaxation (10 atoms, 180 k-points, 7 steps): 28 s on 4 vCPUs (Intel Xeon 6975P-C).", "Our DFT code, r²SCAN single point with band energies (10 atoms, 288 k-points, bands at 217 k-points): 13 s on 16 vCPUs (AMD EPYC).", "Our DFT code, r²SCAN single point with density of states (10 atoms, 108 k-points, 864-point k-mesh for the density of states): 28 s on 4 vCPUs (AMD EPYC 7R43).", "Our DFT code, r²SCAN+SOC single point with density of states (10 atoms, 108 k-points, 864-point k-mesh for the density of states): 1.7 min on 4 vCPUs (Intel Xeon 6975P-C).", "Together these used 19 vCPU-minutes."]}}